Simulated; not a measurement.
{"formula": "CoNi", "space_group": "Pmma", "property": "Bader charges", "method": {"name": "r²SCAN, with Bader's analysis of the density", "program": "our DFT code", "known_error": "In our tests on over 100 crystals, our DFT code's and VASP's mean charges of an element differed by 0.01 e in the median, and by about 0.3 e at most, in perchlorates, where our DFT code's match a calculation with all the electrons."}, "notes": ["A Bader charge is not an oxidation state: in a salt it's usually smaller, and in an alloy it also counts how the atoms share the space.", "Our own script averages the atoms' charges, and gives any maximum of the density on a bond between two like atoms of a non-metal or metalloid to those atoms.", "Electrons between the atoms, as in an electride, count as an atom's unless the density has a maximum there.", "The remaining notes are on the crystal's structure and ground state.", "r²SCAN can give a metal moments that are too large, or that the real one lacks, and can choose the wrong order."], "values": {"mean_charges_e": {"Co": 0.15, "Ni": -0.15}, "mean_basin_volumes_Å3": {"Co": 10.4, "Ni": 10.8}}, "structure": {"cell": {"a": 4.007, "b": 2.437, "c": 4.353}, "sites": [["Co", "2e", 0.25, 0, 0.1585], ["Ni", "2f", 0.25, 0.5, 0.6584]], "relaxed_in": "r²SCAN", "starting_structure": "a calculated one from the Alexandria database"}, "ground_state": {"method": "r²SCAN", "program": "our DFT code", "energy_above_hull_meV_per_atom": 0, "magnetic_order": "ferromagnetic"}, "run_times": {"this_property": ["Our DFT code, r²SCAN single point with Bader charges (4 atoms, 4,752 k-points, spin-polarised): 42 s on 16 vCPUs (AMD EPYC)."]}}